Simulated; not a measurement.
{"film": "amorphous Nb₂O₅", "guest": "Ni", "charge": "+2", "method": "Plane-wave PAW DFT in our DFT code, at Γ, in fixed periodic cells with one added atom of the guest. Many starts were proposed by a learned potential, and r²SCAN found every structure here, with a cutoff of 330 eV, coarse grids and a held total spin. Energies are single points at those structures, with a free spin and the program's search for lower electronic states, in r²SCAN, r²SCAN+rVV10 and PBEsol at 570 eV, and in HSE06 and DD-PBE0 at 510 eV. (The cutoffs are smooth, and the program's warnings quote their upper ends, 10% higher.) Another method may prefer another site, spin or path than r²SCAN's. DD-PBE0 is PBE0 with 1/ε∞ of exact exchange, here 0.21. A full shell with a wide gap was tested for a magnetic state only in r²SCAN. There is no spin–orbit coupling, and no thermal or zero-point term. A cell's highest filled and lowest empty Kohn–Sham levels are given where they lie at the guest, shifted for its images, which can put them outside the gap.", "cells": "The film is modelled by 6 periodic cells, with no surface, which were chosen from 8 for a low energy and a wide gap. First the learned potential PET-MAD-S 1.6 quenched them from the melt at a median rate of about 60 K/ps, with springs to keep hot anions from pairing. r²SCAN, in an earlier build of our DFT code, then aged each by keeping whichever of over 100 local disturbances lowered it, and r²SCAN+rVV10 relaxed it to zero stress. This record uses 2 of them.", "check_against_measurements": "This film and charge haven't been checked. In the method's main check, which it missed, singly charged ions' barriers in SiO₂ and As₂Se₃ were about a quarter too low. Six looser comparisons were from 56% too low to 31% too high, and four disputed or doubtful measurements were missed by factors of 2 to 9.", "known_errors": "Cells' barriers scatter by a median 21% of their mean. A missed chain leaves a barrier too high, and a missed site too low. Searched twice as hard from another seed, 11 barriers under 2.8 eV moved by a mean of 7% (37% at worst). Higher ones are usually too high: 11 moved by a mean of 12% (39% at worst), mostly downwards. The RPA, at r²SCAN's structures, differed from 113 full shells' barriers by a mean of 4%, and VASP's r²SCAN from 14 barriers by 1%. In cells four times as large, 9 barriers at charge +1 moved by a mean of 1.4%, and 3 other saddles weren't found again. Real films have rarer and deeper traps, and other defects, than a few small cells do.", "film_alone": {"atoms_in_a_cell": {"Nb": 30, "O": 75}, "density_g_per_cm3": 4.68, "r²SCAN_permittivity_at_Γ_as_a_median_of_three_cells": {"static": 28.26, "optical": 4.8}, "gap_at_Γ_eV": {"r²SCAN": 3.12, "r²SCAN+rVV10": 3.12, "PBEsol": 2.72, "HSE06": 4.12, "DD-PBE0": 4.53}}, "definitions": "A cell's barrier is the highest top on the lowest chain of hops found that takes the guest from its lowest site to a site at least 10 Å away, and counts from the lowest site. The search, in r²SCAN, pulled the guest from the low sites in many directions, ran elastic bands between some of them, converged the saddles that mattered, and relaxed to both sides of each. The other methods were run only at the first site and r²SCAN's one or two highest tops, so they can miss their own highest. It's that atom's own barrier, with no field and no other defect. The charge is the whole cell's, and the barrier has no correction for its images. The film's strain energy is that of its atoms as they stand, with the guest taken away, over the untouched film. Its lasting change compares the last site with the first, each emptied and relaxed. Two of the film's atoms count as bonded up to 0.33 Å over their covalent radii's sum, unless both are Si, Ge, B or P and they share two or more N, O or C neighbours. A bond is listed as broken or made only if their distance also changes by over 0.5 Å, and a metal's contacts with metals, Si or Ge aren't listed.", "this_charge's_mean_energy_over_the_stablest_at_mid-gap_eV": {"r²SCAN": 0.0, "HSE06": 0.0}, "mean_barrier_eV": {"r²SCAN": 1.43, "r²SCAN+rVV10": 1.46, "PBEsol": 1.48, "HSE06": 1.33, "DD-PBE0": 1.32}, "methods_spread_percent_of_r²SCAN's": 11, "methods_agree_on_the_cells'_order": true, "rates": {"about": "log₁₀ of the rate a second of such a move, from each method's mean barrier, with an assumed prefactor of 10¹³ a second, no field, and the film and the charge unchanged. An error of 0.2 eV is 1.5 powers of ten at 400 °C.", "100 °C": {"r²SCAN": -6.3, "r²SCAN+rVV10": -6.7, "PBEsol": -7.0, "HSE06": -5.0, "DD-PBE0": -4.8, "r²SCAN's_slowest_and_fastest_cells": [-10.9, -1.8]}, "400 °C": {"r²SCAN": 2.3, "r²SCAN+rVV10": 2.1, "PBEsol": 1.9, "HSE06": 3.0, "DD-PBE0": 3.1, "r²SCAN's_slowest_and_fastest_cells": [-0.2, 4.8]}}, "by_cell": {"cell 1": {"search": "753 pulls and 25 bands met 292 sites and 65 converged saddles, in 23,338 force calls, of which the last 7,276 gained little or nothing. It had gone on from a lower site that was found after it first ended.", "barrier_eV": {"r²SCAN": 1.77, "r²SCAN+rVV10": 1.82, "PBEsol": 1.89, "HSE06": 1.6, "DD-PBE0": 1.58}, "r²SCAN": {"lowest_site": {"film's_bonds_changed": {"broken": {"Nb–O": 2}, "made": {"Nb–O": 5}}, "neighbours_Å": "O 1.93, O 2.00, O 2.09, O 2.14, O 2.14, O 2.15", "guest's_Bader_charge_e": 1.36, "cell's_moment_μB": 2.0, "guest's_Hirshfeld_moment_μB": 1.66, "highest_filled_level": {"over_the_film's_valence_edge_eV": 0.36, "share_on_the_guest": 0.6}, "film's_strain_energy_eV": 1.87, "atoms_within_3.6_Å_of_the_guest_xyz": "O -1.91 -0.20 0.20; O 0.44 -1.60 1.12; O 1.86 0.85 0.42; O -0.09 1.03 -1.87; O 0.23 -1.57 -1.44; O -0.49 1.59 1.37; Nb 1.22 1.87 2.05; O 1.28 0.01 2.86; Nb 0.69 -0.42 -3.03; O 2.28 0.24 -2.21; Nb -2.58 1.69 0.89; Nb 3.19 -0.23 -0.55; Nb 0.98 -3.11 -0.18; O 2.59 -1.99 -0.50; O -2.04 2.58 -0.65; O -1.56 -0.76 -3.02; Nb -0.52 2.90 -1.88"}, "highest_top": {"distance_from_the_lowest_site_Å": 7.2, "film's_bonds_changed_since_then": {"broken": {"Nb–O": 1}, "made": {"Nb–O": 1}}, "neighbours_Å": "O 1.90, O 1.98, O 2.00", "guest's_Bader_charge_e": 1.38, "cell's_moment_μB": 2.0, "guest's_Hirshfeld_moment_μB": 1.75, "lowest_empty_level": {"over_the_film's_valence_edge_eV": 1.55, "share_on_the_guest": 0.9}, "film's_strain_energy_eV": 2.46, "atoms_within_3.6_Å_of_the_guest_xyz": "O -0.92 -0.29 1.63; O 0.25 1.93 -0.34; O 1.17 -0.18 -1.61; O -2.64 -0.35 -0.12; O 0.88 -2.26 1.42; Nb 1.15 1.68 -2.13; O 0.31 -2.50 -1.95; Nb -2.35 -1.69 1.39; O -0.39 1.58 -3.13; Nb -0.98 0.75 3.30; O 0.84 0.81 3.35"}, "hops": [{"top_eV": 1.32, "neighbours_at_the_top_Å": "O 1.88, O 1.93, O 2.13, O 2.13, O 2.36", "next_site_eV": 0.56, "neighbours_there_Å": "O 1.95, O 1.96, O 2.04, O 2.12, O 2.16, O 2.42", "guest_moves_Å": 3.2, "film's_largest_move_Å": 1.3, "lesser_sites_passed": 1}, {"top_eV": 1.47, "neighbours_at_the_top_Å": "O 1.83, O 1.91, O 1.93", "next_site_eV": 0.94, "neighbours_there_Å": "O 1.88, O 1.95, O 1.97, O 2.10", "guest_moves_Å": 3.1, "film's_largest_move_Å": 0.8, "lesser_sites_passed": 2}, {"top_eV": 1.77, "neighbours_at_the_top_Å": "O 1.90, O 1.98, O 2.00", "next_site_eV": 0.97, "neighbours_there_Å": "O 1.91, O 1.95, O 1.95, O 2.02", "guest_moves_Å": 3.7, "film's_largest_move_Å": 0.8, "lesser_sites_passed": 2}, {"top_eV": 1.75, "neighbours_at_the_top_Å": "O 1.95, O 1.99, O 2.02, O 2.25, O 2.30", "next_site_eV": 1.37, "neighbours_there_Å": "O 1.98, O 2.03, O 2.05, O 2.09, O 2.12, O 2.25", "guest_moves_Å": 1.9, "film's_largest_move_Å": 1.2, "lesser_sites_passed": 1}], "film's_bonds_changed_at_the_end": {"broken": {"Nb–O": 4}, "made": {"Nb–O": 2}}, "lasting_change_in_the_film_eV": 0.11}}, "cell 2": {"search": "343 pulls and 15 bands met 140 sites and 30 converged saddles, in 8,873 force calls, of which the last 4,119 gained little or nothing.", "barrier_eV": {"r²SCAN": 1.1, "r²SCAN+rVV10": 1.09, "PBEsol": 1.07, "HSE06": 1.07, "DD-PBE0": 1.05}, "r²SCAN": {"lowest_site": {"film's_bonds_changed": {"made": {"Nb–O": 1}}, "neighbours_Å": "O 1.95, O 1.97, O 2.00, O 2.02, O 2.11", "guest's_Bader_charge_e": 1.34, "cell's_moment_μB": 2.0, "guest's_Hirshfeld_moment_μB": 1.66, "highest_filled_level": {"over_the_film's_valence_edge_eV": 0.35, "share_on_the_guest": 0.4}, "lowest_empty_level": {"over_the_film's_valence_edge_eV": 2.88, "share_on_the_guest": 0.48}, "film's_strain_energy_eV": 1.83, "atoms_within_3.6_Å_of_the_guest_xyz": "O -0.74 -1.80 0.09; O 1.22 1.50 0.37; O -1.89 0.66 -0.01; O 0.68 -0.75 -1.74; O 1.74 -0.97 0.70; Nb 1.09 -2.64 -0.51; O 0.21 -0.56 2.90; Nb -2.62 -1.53 -0.10; Nb 2.97 0.52 1.06; Nb 0.94 3.31 -0.11; Nb -2.73 2.08 -0.97"}, "highest_top": {"distance_from_the_lowest_site_Å": 2.5, "film's_bonds_changed_since_then": "none", "neighbours_Å": "O 1.97, O 2.02, O 2.09, O 2.11, O 2.35", "guest's_Bader_charge_e": 1.31, "cell's_moment_μB": 2.0, "guest's_Hirshfeld_moment_μB": 1.68, "highest_filled_level": {"over_the_film's_valence_edge_eV": 0.05, "share_on_the_guest": 0.3}, "lowest_empty_level": {"over_the_film's_valence_edge_eV": 2.16, "share_on_the_guest": 0.83}, "film's_strain_energy_eV": 2.14, "atoms_within_3.6_Å_of_the_guest_xyz": "O -0.54 -1.88 -0.28; O -0.82 0.18 -1.83; O -0.34 0.32 2.04; O -0.17 2.09 -0.15; O 2.11 -0.24 1.00; Nb -0.54 2.15 1.73; O 1.53 1.40 -1.91; Nb -0.43 -1.95 -2.17; Nb 1.39 -0.62 2.70; O 1.56 2.46 1.42; O 0.36 -2.21 2.37; Nb 1.79 2.74 -0.54; O 1.46 -1.98 -2.25; O -3.23 0.87 -0.82; Nb 0.16 1.38 -3.25"}, "hops": [{"top_eV": 1.1, "neighbours_at_the_top_Å": "O 1.97, O 2.02, O 2.09, O 2.11, O 2.35", "next_site_eV": 0.16, "neighbours_there_Å": "O 1.98, O 2.00, O 2.05, O 2.06, O 2.11", "guest_moves_Å": 4.8, "film's_largest_move_Å": 0.5, "lesser_sites_passed": 3}, {"top_eV": 0.93, "neighbours_at_the_top_Å": "O 1.86, O 1.88, O 1.92", "next_site_eV": 0.31, "neighbours_there_Å": "O 1.99, O 2.05, O 2.05, O 2.05, O 2.08", "guest_moves_Å": 3.1, "film's_largest_move_Å": 0.5, "lesser_sites_passed": 2}, {"top_eV": 1.03, "top_is": "the highest point of a pull or a band, as no saddle converged", "neighbours_at_the_top_Å": "O 1.96, O 1.97, O 2.00, O 2.10, O 2.14", "next_site_eV": 0.24, "neighbours_there_Å": "O 1.99, O 2.04, O 2.05, O 2.05, O 2.15", "guest_moves_Å": 3.6, "film's_largest_move_Å": 0.5, "lesser_sites_passed": 3}, {"top_eV": 1.07, "neighbours_at_the_top_Å": "O 1.82, O 1.91, O 2.02", "next_site_eV": 0.44, "neighbours_there_Å": "O 1.95, O 2.03, O 2.05, O 2.05, O 2.25", "guest_moves_Å": 2.7, "film's_largest_move_Å": 1.0, "lesser_sites_passed": 4}, {"top_eV": 1.01, "neighbours_at_the_top_Å": "O 1.89, O 1.92, O 1.92", "next_site_eV": 0.5, "neighbours_there_Å": "O 1.98, O 2.02, O 2.09, O 2.11, O 2.12, O 2.44", "guest_moves_Å": 3.3, "film's_largest_move_Å": 1.1, "lesser_sites_passed": 4}, {"top_eV": 0.98, "neighbours_at_the_top_Å": "O 1.92, O 1.93, O 2.00, O 2.22", "next_site_eV": 0.58, "neighbours_there_Å": "O 1.97, O 1.99, O 2.00, O 2.09, O 2.09", "guest_moves_Å": 3.2, "film's_largest_move_Å": 0.8, "lesser_sites_passed": 2}], "film's_bonds_changed_at_the_end": {"broken": {"Nb–O": 1}}, "lasting_change_in_the_film_eV": 0.0}}}, "run_times": ["further relaxations at one charge, in r²SCAN at the searches' cutoff, in our DFT code, 2 runs (106 atoms): 156 to 176 s each on one H100.", "a stretch of the search for hops, in r²SCAN at the searches' cutoff, in our DFT code, 4 runs (106 atoms): 1,768 to 2,929 s each on one H100.", "bands that could complete a lower chain, in r²SCAN at the searches' cutoff, in our DFT code (106 atoms): 80 s on one H100.", "relaxations of the film with the guest taken out, in r²SCAN at the searches' cutoff, in our DFT code, 3 runs (105 atoms): 166 to 286 s each on 4 vCPUs (AMD EPYC 9755).", "single points in r²SCAN, with the search for lower states, in our DFT code, 9 runs (105 to 106 atoms): 111 to 1,263 s each on 8 vCPUs (AMD EPYC 9755).", "single points in r²SCAN, then r²SCAN+rVV10, then PBEsol, with the search for lower states, in our DFT code, 6 runs (106 atoms): 234 to 483 s each on 8 vCPUs (AMD EPYC 9755).", "single points in HSE06, then DD-PBE0, with the search for lower states, in our DFT code, 6 runs (106 atoms): 31 to 63 s each on one H100."]}